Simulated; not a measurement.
{"defect": "a vacancy of Si", "place": "1.1 Å into the 4H-SiC from interface 2, 4H-SiC(1-100) under SiO₂", "stack": "SiO₂ on 4H-SiC(1-100)", "series": ["the Si vacancy in a stack of SiO₂ on 4H-SiC(1-100), by its depth at interface 2, 4H-SiC(1-100) under SiO₂"], "model": "The clean cell has 265 atoms and is 12.3 × 10.1 Å in the plane. It repeats 13 Å of 4H-SiC and 12 Å of amorphous SiO₂, with no vacuum. In the plane the 4H-SiC has r²SCAN's lattice constant (a = 3.078 Å). The film is one small, fully bonded network of about 2.2 g/cm³, which stands in for the glass. Interface 1 has seven Si–O, four C–Si and three C–O bonds to the film. Interface 2 has seven Si–O, five C–Si and two C–O bonds to the film. The cell is one of 48 networks that were annealed by switching bonds under a model of springs, with four H atoms on chosen sorts of site. The learned potential PET-MAD relaxed the lowest, and r²SCAN chose among eight for a low energy, a clean gap, a small field in the channel and a usual density. The cell was aged until 47 anneals and pushes with PET-MAD proposed nothing that r²SCAN put 0.01 eV lower. r²SCAN then relaxed its atoms and its period. A real interface has many local structures, and this is only one.", "method": "Plane-wave PAW DFT in our DFT code, with waves that fade out about a cutoff of 510 eV and end at 561, the one k-point (¼, ¼, ¼) and 0.01 eV of Gaussian smearing. The meta-GGA r²SCAN and the screened hybrid HSE06 each relaxed all the atoms, at a fixed lattice. The learned potential PET-MAD, which knows no charge, relaxed 82 starts near this site and proposed 24 forms. Rough neutral single points, and then the relaxed states' orbitals, suggested which charges could be stable with the Fermi level between about -1.6 and 4.7 eV on HSE06's scale below. No charge past ±4 was tried, nor past ±2 in a cell that differs from the clean one only by an O atom or an added H. r²SCAN relaxed the likeliest forms, and some that were built by rule, with the charge +2, +1, 0, −1, −2, −3 or −4. In each charge that it held, it also relaxed any new form among the lowest two that another learned potential found from those forms and 32 or more distortions. That search had two rounds, whose starts and forms are counted together, repeats included. The second had more and other distortions, and handed up to twice as many forms to r²SCAN. HSE06 relaxed the lowest of them and further starts, with the charge +2, +1, 0, −1, −2, −3 or −4. Each charge's lowest state was then solved again, in every functional, with a free spin and a search for lower electronic states. A charge counts only if it stays at the defect. Its periodic images are removed by this study's own solution of Komsa and Pasquarello's model, with a Gaussian charge and a fitted dipole between layers of calculated permittivity, lined up at the far atoms. As a check, HSE06 relaxed each state again in a cell of twice the area, without that search. A layer's band edges are calculated apart, in the same functional on a k-mesh, and lined up by the potential at its inner atoms. They are the bulk material's, and lack a thin layer's confinement, though a monolayer's are those of the lone sheet. A crystal's have r²SCAN's shift from spin–orbit coupling, which nothing else has, and a glass's lie in the tails of its bands. No energy has vibrations or temperature.", "known_errors": "Against 10 measured levels of dangling bonds at Si and SiC under SiO₂, HSE06 was 0.58 eV off on average (28% of the gap). That failed our check, as it did no better between like cases than predicting no change. On Si its +1/0 levels were on average 0.31 eV too low (28%), and its 0/−1 levels 0.13 eV too high (12%). On SiC those of a C adatom over a second-layer C, which may not be the measured centre, were 2.01 eV too high (62%). On the hollow site, which was tried afterwards, its +1/0 level was 0.43 eV too low (13%), and its 0/−1 level 0.92 eV too high (28%). Against 46 measured levels of main-group defects in bulk crystals, placed in the middle of such stacks' channels, HSE06 gave a value for 43, and was 0.13 eV off on average (7% of the gap). That missed our marks, but beat predicting no change between like cases. Against 24 measured levels of transition metals placed likewise, HSE06 was 0.18 eV off on average (13% of the gap). That passed our check. Against 9 measured levels in insulators, which are less surely assigned, HSE06 gave a value for 7, and was 0.54 eV off on average (8% of the insulator's calculated gap), mostly too low. That missed our marks, but beat predicting no change between like cases. Against 36 measured valence offsets at insulators, HSE06 was 0.73 eV off on average (36% of their size), mostly too low. That missed our marks, but beat predicting no change between like cases. HSE06's isotropic hyperfine couplings were a median of 22% from 9 measured ones. That missed our marks, but beat predicting no change between like cases. A 4×4 k-mesh moved r²SCAN's formation energies of seven defects by up to 0.03 eV (about 1%) in a stack on Si that is 12 Å wide, and a Si vacancy's by 0.18 eV (about 5%) in one of 11 Å. The search for forms had one round unless the method says two, and it can miss a lower one, above all in a glass. After one round, a harder search put some charge over 0.1 eV lower in r²SCAN in 18 of 70 random defects, by 0.55 eV on average (19% of those formation energies) and up to 1.3. After two, a third round did so in 8 of 50 others, by 0.47 eV on average (23% of those formation energies) and up to 1.0. A state with fewer than two unpaired electrons had our DFT code's light search for lower electronic states, and its standard one lowered none of 180 such states. In 139 defects, VASP's r²SCAN levels on the same structures differed by 0.02 eV on average (0.8% of the first layer's HSE06 gap).", "notes": ["In HSE06's charge +2, +1 and 0 a neighbouring C has moved into the vacant site and left its own, which makes another defect. So a level between such a charge and another joins two different defects.", "In HSE06 these atoms have left their sites in the clean stack, by up to 2.1 Å: in charge −1, −2, −3 and −4, Si13. The energies and levels of such a charge include that rearrangement.", "In HSE06's charge −1, −2, −3 and −4 the defect's rebonding has left C15 short of a bond, about 4 Å away and 1.2 Å into the 4H-SiC from interface 2, 4H-SiC(1-100) under SiO₂. In charge −1 an unpaired electron is centred there. In HSE06's charge −1, −2, −3 and −4 the defect's rebonding has left C27 short of a bond, about 5 Å away and 2.2 Å into the 4H-SiC from interface 2, 4H-SiC(1-100) under SiO₂. In charge −1 and −2 an unpaired electron is centred there. A carrier on such an atom counts as staying at the defect, but the place given and the model of the images don't follow it there. ", "A cell of twice the area moves HSE06's energy of charge −3 by -0.27 eV and −4 by -0.44 eV, so the values aren't converged to better than that.", "HSE06's charge −1 has opposed spins, and is a broken-symmetry state.", "HSE06's charge −2 has opposed spins, and is a broken-symmetry state.", "At a level outside the gap of 4H-SiC, one of the two charges would in time give its carrier to those bands. It stays at the defect here, since this thin cell's gap is wider or its own atoms hold it.", "In r²SCAN charge −2 has another spin than in HSE06."], "conventions": "Edges, levels and orbitals count from each functional's own valence edge of 4H-SiC, where that layer comes nearest to the defect. A formation energy has the Fermi level there, and exchanges atoms with Si. A solid element has its r²SCAN structure, a dense k-mesh, and no spin unless it's Cr, Mn, Fe, Co or Ni. Atoms keep their numbers in the clean stack. The near atoms' places count from the defect's centre, with z across the layers. Each is at its periodic image nearest that, so a bond may cross the cell's edge. An IAO charge is an atom's charge in our DFT code's intrinsic atomic orbitals. A distortion includes any shift of whole layers against each other, which so small a cell can exaggerate.", "the_site_in_the_clean_stack_in_HSE06": {"atoms": [{"atom": "Si14", "bonds_angstrom": ["O 1.650", "C 1.866", "C 1.888", "C 1.894"], "bond_angles_degrees": [105.1, 107.9, 109.1, 110.2, 110.6, 113.7], "iao_charge": 1.28}], "distances_between_its_neighbours_angstrom": [2.79, 2.87, 2.96, 3.06, 3.08, 3.11]}, "band_edges_eV": {"HSE06": {"4H-SiC": {"valence": 0.0, "conduction": 3.13}, "amorphous SiO₂": {"valence": -2.5, "conduction": 4.98}}, "HISS": {"4H-SiC": {"valence": 0.0, "conduction": 3.67}, "amorphous SiO₂": {"valence": -2.81, "conduction": 5.73}}, "TASK": {"4H-SiC": {"valence": 0.0, "conduction": 2.96}, "amorphous SiO₂": {"valence": -2.3, "conduction": 6.2}}, "r²SCAN": {"4H-SiC": {"valence": 0.0, "conduction": 2.6}, "amorphous SiO₂": {"valence": -2.07, "conduction": 4.29}}, "G₀W₀ from HSE06, in the bulk crystal, on HSE06's scale, with no like correction to the defect's levels": {"known_error": "G₀W₀'s edges aren't shown to be better than the hybrids'. It has no vertex terms or vibrations, its gap of Si is 1.41 eV, or 26% over the 1.12 measured at room temperature, and a start from r²SCAN made seven crystals' gaps 6 to 15% narrower.", "4H-SiC": {"valence": -0.68, "conduction": 3.01}}}, "lowest held charges as the Fermi level rises through the gap of 4H-SiC": {"HSE06": ["+2", "+1", "0", "−2", "−3"], "HISS": ["+2", "+1", "0", "−1", "−2", "−3"], "TASK": ["+2", "+1", "−1", "−2", "−3"], "r²SCAN": ["+2", "+1", "0", "−1", "−2", "−3"]}, "charge_transition_levels": [{"charges": "+2/+1", "eV": {"HSE06": 1.35, "HISS": 1.55, "TASK": 1.1, "r²SCAN": 0.94}, "against 4H-SiC": {"in the gap": ["HSE06", "HISS", "TASK", "r²SCAN"]}, "in_HSE06": {"both_charges_can_be_the_lowest": true, "mass_weighted_distortion_angstrom_root_u": 0.9, "from the edges of 4H-SiC, eV": {"over_valence": 1.35, "under_conduction": 1.78}, "from the edges of amorphous SiO₂, eV": {"over_valence": 3.85, "under_conduction": 3.62}, "at the fixed atoms of charge +2": {"vertical_level_eV": 1.78, "relaxation_energy_eV": 0.42}, "at the fixed atoms of charge +1": {"vertical_level_eV": 0.77, "relaxation_energy_eV": 0.58}, "eV in a cell of twice the area": 1.43}}, {"charges": "+1/0", "eV": {"HSE06": 1.8, "HISS": 2.08, "TASK": 1.62, "r²SCAN": 1.43}, "against 4H-SiC": {"in the gap": ["HSE06", "HISS", "TASK", "r²SCAN"]}, "in_HSE06": {"both_charges_can_be_the_lowest": true, "mass_weighted_distortion_angstrom_root_u": 1.8, "from the edges of 4H-SiC, eV": {"over_valence": 1.8, "under_conduction": 1.33}, "from the edges of amorphous SiO₂, eV": {"over_valence": 4.3, "under_conduction": 3.17}, "at the fixed atoms of charge +1": {"vertical_level_eV": 2.37, "relaxation_energy_eV": 0.57}, "at the fixed atoms of charge 0": {"vertical_level_eV": 1.26, "relaxation_energy_eV": 0.54}, "eV in a cell of twice the area": 1.84}}, {"charges": "0/−1", "eV": {"HSE06": 2.54, "HISS": 2.64, "TASK": 1.16, "r²SCAN": 1.52}, "against 4H-SiC": {"in the gap": ["HSE06", "HISS", "TASK", "r²SCAN"]}, "in_HSE06": {"both_charges_can_be_the_lowest": false, "mass_weighted_distortion_angstrom_root_u": 16.0, "note": "The two charges differ in their bonds, so the distortion and any relaxation energy include that rebonding, which may have a barrier.", "from the edges of 4H-SiC, eV": {"over_valence": 2.54, "under_conduction": 0.6}, "from the edges of amorphous SiO₂, eV": {"over_valence": 5.04, "under_conduction": 2.44}, "at the fixed atoms of charge 0": {"vertical_level_eV": 2.99, "relaxation_energy_eV": 0.45}, "at the fixed atoms of charge −1": {"vertical_level_eV": 1.16, "relaxation_energy_eV": 1.38}, "eV in a cell of twice the area": 2.53}}, {"charges": "0/−2", "eV": {"HSE06": 2.4, "HISS": 2.67, "TASK": 1.52, "r²SCAN": 1.72}, "against 4H-SiC": {"in the gap": ["HSE06", "HISS", "TASK", "r²SCAN"]}, "in_HSE06": {"both_charges_can_be_the_lowest": true, "mass_weighted_distortion_angstrom_root_u": 15.6, "note": "The two charges differ in their bonds, so the distortion and any relaxation energy include that rebonding, which may have a barrier.", "from the edges of 4H-SiC, eV": {"over_valence": 2.4, "under_conduction": 0.73}, "from the edges of amorphous SiO₂, eV": {"over_valence": 4.9, "under_conduction": 2.57}, "eV in a cell of twice the area": 2.37}}, {"charges": "−1/−2", "eV": {"HSE06": 2.27, "HISS": 2.7, "TASK": 1.89, "r²SCAN": 1.92}, "against 4H-SiC": {"in the gap": ["HSE06", "HISS", "TASK", "r²SCAN"]}, "in_HSE06": {"both_charges_can_be_the_lowest": false, "mass_weighted_distortion_angstrom_root_u": 1.2, "from the edges of 4H-SiC, eV": {"over_valence": 2.27, "under_conduction": 0.87}, "from the edges of amorphous SiO₂, eV": {"over_valence": 4.77, "under_conduction": 2.71}, "at the fixed atoms of charge −1": {"vertical_level_eV": 2.62, "relaxation_energy_eV": 0.35}, "at the fixed atoms of charge −2": {"vertical_level_eV": 1.8, "relaxation_energy_eV": 0.47}, "eV in a cell of twice the area": 2.21}}, {"charges": "−2/−3", "eV": {"HSE06": 2.85, "HISS": 3.32, "TASK": 2.48, "r²SCAN": 2.49}, "against 4H-SiC": {"in the gap": ["HSE06", "HISS", "TASK", "r²SCAN"]}, "in_HSE06": {"both_charges_can_be_the_lowest": true, "mass_weighted_distortion_angstrom_root_u": 0.9, "from the edges of 4H-SiC, eV": {"over_valence": 2.85, "under_conduction": 0.29}, "from the edges of amorphous SiO₂, eV": {"over_valence": 5.34, "under_conduction": 2.13}, "eV in a cell of twice the area": 2.65}}, {"charges": "−3/−4", "eV": {"HSE06": 3.88, "HISS": 4.32, "TASK": 3.57, "r²SCAN": 3.5}, "against 4H-SiC": {"over the conduction edge": ["HSE06", "HISS", "TASK", "r²SCAN"]}, "in_HSE06": {"both_charges_can_be_the_lowest": true, "mass_weighted_distortion_angstrom_root_u": 0.7, "from the edges of 4H-SiC, eV": {"over_valence": 3.88, "under_conduction": -0.75}, "from the edges of amorphous SiO₂, eV": {"over_valence": 6.38, "under_conduction": 1.09}, "at the fixed atoms of charge −3": {"vertical_level_eV": 4.25, "relaxation_energy_eV": 0.36}, "at the fixed atoms of charge −4": {"vertical_level_eV": 3.53, "relaxation_energy_eV": 0.35}, "eV in a cell of twice the area": 3.72}}], "U = E(q+1) + E(q−1) − 2E(q), in eV, by q": {"+1": {"HSE06": 0.45, "HISS": 0.54, "TASK": 0.53, "r²SCAN": 0.49}, "0": {"HSE06": 0.73, "HISS": 0.56, "TASK": -0.47, "r²SCAN": 0.09}, "−1": {"HSE06": -0.27, "HISS": 0.06, "TASK": 0.73, "r²SCAN": 0.4}, "−2": {"HSE06": 0.58, "HISS": 0.62, "TASK": 0.59, "r²SCAN": 0.57}, "−3": {"HSE06": 1.03, "HISS": 1.0, "TASK": 1.09, "r²SCAN": 1.01}}, "charge_states": [{"charge": "+2", "formation_energy_eV": {"HSE06": 4.58, "HISS": 4.61, "r²SCAN": 5.44}, "in_HSE06": {"net_spin_moment_mu_B": 0, "atoms": [{"atom": "O232", "bonds_angstrom": {"C31": 1.311, "Si196": 1.759}, "bond_angles_degrees": [135.0], "iao_charge": -0.49, "iao_charge_in_the_clean_stack": -0.89}, {"atom": "C28", "bonds_angstrom": {"C31": 1.478, "Si45": 1.956, "Si13": 1.972, "Si26": 1.978}, "bond_angles_degrees": [99.4, 102.0, 106.9, 108.8, 119.0, 119.9], "iao_charge": -0.76, "iao_charge_in_the_clean_stack": -1.09}, {"atom": "C16", "bonds_angstrom": {"C31": 1.529, "Si4": 1.942, "Si37": 1.998, "Si3": 2.008}, "bond_angles_degrees": [102.6, 104.2, 105.4, 105.6, 116.3, 121.2], "iao_charge": -0.77, "iao_charge_in_the_clean_stack": -1.08}, {"atom": "C31", "bonds_angstrom": {"O232": 1.311, "C28": 1.478, "C16": 1.529}, "bond_angles_degrees": [117.8, 117.9, 123.6], "iao_charge": 0.4, "iao_charge_in_the_clean_stack": -1.11}, {"atom": "Si21", "bonds_angstrom": {"O224": 1.608, "C22": 1.834, "C32": 1.835}, "bond_angles_degrees": [106.4, 109.9, 116.2], "iao_charge": 1.09, "iao_charge_in_the_clean_stack": 1.28}, {"atom": "Si29", "bonds_angstrom": {"C52": 1.808, "C24": 1.836, "C20": 1.842}, "bond_angles_degrees": [108.9, 113.5, 115.1], "iao_charge": 0.94, "iao_charge_in_the_clean_stack": 1.05}, {"atom": "Si46", "bonds_angstrom": {"C64": 1.86, "C62": 1.869, "C48": 1.887}, "bond_angles_degrees": [106.8, 112.1, 112.7], "iao_charge": 0.8, "iao_charge_in_the_clean_stack": 1.07}], "distances_across_the_defect_angstrom": {"O232–C31": 1.31, "C28–C31": 1.48, "C16–C31": 1.53, "O232–C28": 2.39, "O232–C16": 2.44, "C28–C16": 2.65}, "new_bonds_angstrom": {"C16–C31": 1.53, "C28–C31": 1.48, "C31–O232": 1.31}, "broken_bonds_angstrom": {"Si21–C31": 3.62, "Si29–C31": 3.68, "C31–Si46": 3.55}, "largest_move_of_a_host_atom_angstrom": {"within 5 Å": 2.42, "beyond": 0.24}, "localised_orbitals": [{"eV": 1.54, "spin": "both", "filling": 0.0, "share_on_the_near_atoms": 0.67, "largest_shares": {"Si29": 0.17, "C31": 0.16, "Si46": 0.06, "Si21": 0.05}}, {"eV": 1.84, "spin": "both", "filling": 0.0, "share_on_the_near_atoms": 0.71, "largest_shares": {"C31": 0.22, "Si29": 0.09, "Si21": 0.08, "O232": 0.07}}], "included_correction_for_periodic_images_eV": 0.46, "near_atoms_angstrom": {"C31": [-0.48, 0.17, -0.14], "O232": [-0.03, -0.52, -1.17], "C16": [-0.13, 1.66, -0.08], "C28": [-1.45, -0.48, 0.76], "Si196": [0.13, -2.24, -1.53], "Si4": [1.46, 2.35, -0.95], "Si26": [-1.5, -2.46, 0.89], "Si37": [-0.01, 2.46, 1.75], "Si45": [-1.5, 0.05, 2.64], "C20": [0.1, -3.05, 0.1], "Si21": [3.11, -0.01, 0.26], "Si13": [-3.13, 0.14, -0.06], "Si46": [1.64, -0.03, 2.7], "O224": [2.89, -0.65, -1.2], "Si3": [-1.64, 2.61, -0.99], "Si29": [1.62, -2.62, 1.04], "O213": [1.29, 1.96, -2.51], "C22": [3.0, 1.81, 0.06], "C62": [0.05, -0.63, 3.48], "C48": [1.54, 1.85, 2.64], "C24": [3.09, -3.15, 0.08], "C52": [1.59, -3.17, 2.76], "C64": [3.15, -0.65, 3.6], "C32": [4.68, -0.64, 0.99]}}, "change of HSE06's formation energy in a cell of twice the area, eV": -0.12, "higher_forms_without_the_electronic_search": {"r²SCAN": [{"eV_higher": 0.68, "net_spin_moment_mu_B": 0, "new_bonds_angstrom": {"C16–C28": 1.49, "C16–C31": 1.49, "C16–O232": 1.34}, "broken_bonds_angstrom": {"Si3–C16": 3.86, "Si4–C16": 3.53, "C16–Si37": 3.47}}, {"eV_higher": 0.79, "net_spin_moment_mu_B": 0, "new_bonds_angstrom": {"C16–C28": 1.53, "C28–C31": 1.51, "C28–O232": 1.33}, "broken_bonds_angstrom": {"Si13–C28": 3.59, "Si26–C28": 3.49, "C28–Si45": 3.45}}]}}, {"charge": "+1", "formation_energy_eV": {"HSE06": 5.94, "HISS": 6.16, "r²SCAN": 6.38}, "in_HSE06": {"net_spin_moment_mu_B": 1, "atoms": [{"atom": "O232", "bonds_angstrom": {"C31": 1.383, "Si196": 1.674}, "bond_angles_degrees": [134.0], "iao_charge": -0.59, "iao_charge_in_the_clean_stack": -0.89}, {"atom": "C28", "bonds_angstrom": {"C31": 1.526, "Si13": 1.905, "Si45": 1.92, "Si26": 1.951}, "bond_angles_degrees": [101.7, 103.2, 108.6, 110.2, 114.8, 118.3], "iao_charge": -0.78, "iao_charge_in_the_clean_stack": -1.09}, {"atom": "C16", "bonds_angstrom": {"C31": 1.555, "Si4": 1.908, "Si3": 1.952, "Si37": 1.963}, "bond_angles_degrees": [102.7, 105.7, 106.9, 109.0, 112.6, 119.2], "iao_charge": -0.77, "iao_charge_in_the_clean_stack": -1.08}, {"atom": "C31", "bonds_angstrom": {"O232": 1.383, "C28": 1.526, "C16": 1.555}, "bond_angles_degrees": [114.8, 117.2, 123.8], "iao_charge": 0.14, "iao_charge_in_the_clean_stack": -1.11}, {"atom": "Si21", "bonds_angstrom": {"O224": 1.607, "C22": 1.836, "C32": 1.838}, "bond_angles_degrees": [106.6, 109.1, 115.4], "iao_charge": 1.11, "iao_charge_in_the_clean_stack": 1.28}, {"atom": "Si29", "bonds_angstrom": {"C52": 1.818, "C20": 1.839, "C24": 1.841}, "bond_angles_degrees": [109.2, 113.1, 114.2], "iao_charge": 0.92, "iao_charge_in_the_clean_stack": 1.05}, {"atom": "Si46", "bonds_angstrom": {"C62": 1.872, "C64": 1.873, "C48": 1.891}, "bond_angles_degrees": [106.6, 111.1, 111.5], "iao_charge": 0.8, "iao_charge_in_the_clean_stack": 1.07}], "distances_across_the_defect_angstrom": {"O232–C31": 1.38, "C28–C31": 1.53, "C16–C31": 1.56, "O232–C28": 2.45, "O232–C16": 2.51, "C28–C16": 2.72}, "new_bonds_angstrom": {"C16–C31": 1.56, "C28–C31": 1.53, "C31–O232": 1.38}, "broken_bonds_angstrom": {"Si21–C31": 3.53, "Si29–C31": 3.61, "C31–Si46": 3.42}, "largest_move_of_a_host_atom_angstrom": {"within 5 Å": 2.33, "beyond": 0.24}, "hirshfeld_spins": {"C31": 0.47, "O232": 0.11}, "hyperfine_couplings_MHz": [{"atom": "C31", "isotope": "C-13", "isotropic": 123.5, "principal_values": [57.1, 58.6, 254.8]}, {"atom": "Si3", "isotope": "Si-29", "isotropic": -101.3, "principal_values": [-113.4, -95.7, -94.7]}, {"atom": "Si13", "isotope": "Si-29", "isotropic": -80.2, "principal_values": [-90.5, -75.6, -74.6]}, {"atom": "O232", "isotope": "O-17", "isotropic": -9.1, "principal_values": [-42.3, 6.6, 8.3]}], "localised_orbitals": [{"eV": 1.05, "spin": "up", "filling": 1.0, "share_on_the_near_atoms": 0.83, "largest_shares": {"C31": 0.39, "O232": 0.1, "C28": 0.07, "C16": 0.06}}, {"eV": 2.16, "spin": "up", "filling": 0.0, "share_on_the_near_atoms": 0.56, "largest_shares": {"Si29": 0.23, "Si21": 0.12, "Si46": 0.1, "C22": 0.04}}, {"eV": 2.17, "spin": "down", "filling": 0.0, "share_on_the_near_atoms": 0.55, "largest_shares": {"Si29": 0.26, "Si21": 0.1, "Si46": 0.1, "C52": 0.04}}, {"eV": 3.09, "spin": "down", "filling": 0.0, "share_on_the_near_atoms": 0.6, "largest_shares": {"C31": 0.18, "Si46": 0.09, "Si21": 0.08, "O232": 0.04}}], "included_correction_for_periodic_images_eV": 0.11, "near_atoms_angstrom": {"C31": [-0.4, 0.18, -0.07], "O232": [-0.01, -0.55, -1.18], "C16": [-0.13, 1.71, -0.08], "C28": [-1.49, -0.49, 0.77], "Si196": [0.14, -2.18, -1.51], "Si4": [1.45, 2.37, -0.92], "Si26": [-1.5, -2.43, 0.91], "Si37": [-0.01, 2.47, 1.72], "Si45": [-1.5, 0.03, 2.62], "C20": [0.09, -3.05, 0.11], "Si13": [-3.1, 0.12, -0.04], "Si21": [3.1, -0.02, 0.26], "Si46": [1.63, -0.04, 2.67], "Si3": [-1.61, 2.61, -0.98], "O224": [2.92, -0.65, -1.21], "Si29": [1.61, -2.6, 1.04], "O213": [1.31, 1.97, -2.5], "C22": [3.0, 1.8, 0.06], "C62": [0.05, -0.64, 3.48], "C48": [1.54, 1.85, 2.64], "C24": [3.09, -3.15, 0.09], "C52": [1.59, -3.18, 2.77], "C64": [3.14, -0.65, 3.6], "C32": [4.67, -0.64, 0.99]}}, "change of HSE06's formation energy in a cell of twice the area, eV": -0.05, "higher_forms_without_the_electronic_search": {"r²SCAN": [{"eV_higher": 0.57, "net_spin_moment_mu_B": 1, "new_bonds_angstrom": {"C16–C28": 1.49, "C16–C31": 1.49, "C16–O232": 1.34}, "broken_bonds_angstrom": {"Si3–C16": 3.83, "Si4–C16": 3.41, "C16–Si37": 3.4}}, {"eV_higher": 1.82, "net_spin_moment_mu_B": 1, "new_bonds_angstrom": {"Si4–C31": 2.15, "Si4–O232": 1.63}, "broken_bonds_angstrom": {"Si4–C6": 4.33, "Si4–C22": 3.11}}]}}, {"charge": "0", "formation_energy_eV": {"HSE06": 7.74, "HISS": 8.25, "r²SCAN": 7.81}, "in_HSE06": {"net_spin_moment_mu_B": 2, "atoms": [{"atom": "O232", "bonds_angstrom": {"C31": 1.385, "Si196": 1.672}, "bond_angles_degrees": [132.6], "iao_charge": -0.59, "iao_charge_in_the_clean_stack": -0.89}, {"atom": "C28", "bonds_angstrom": {"C31": 1.529, "Si13": 1.9, "Si45": 1.916, "Si26": 1.955}, "bond_angles_degrees": [101.8, 104.1, 109.1, 110.3, 114.0, 117.4], "iao_charge": -0.78, "iao_charge_in_the_clean_stack": -1.09}, {"atom": "C16", "bonds_angstrom": {"C31": 1.565, "Si4": 1.914, "Si3": 1.954, "Si37": 1.972}, "bond_angles_degrees": [102.1, 105.8, 106.7, 109.0, 112.8, 119.5], "iao_charge": -0.77, "iao_charge_in_the_clean_stack": -1.08}, {"atom": "C31", "bonds_angstrom": {"O232": 1.385, "C28": 1.529, "C16": 1.565}, "bond_angles_degrees": [113.7, 117.3, 123.2], "iao_charge": 0.14, "iao_charge_in_the_clean_stack": -1.11}, {"atom": "Si29", "bonds_angstrom": {"C52": 1.837, "C20": 1.859, "C24": 1.866}, "bond_angles_degrees": [107.9, 112.1, 113.0], "iao_charge": 0.73, "iao_charge_in_the_clean_stack": 1.05}, {"atom": "Si21", "bonds_angstrom": {"O224": 1.627, "C22": 1.852, "C32": 1.867, "Si46": 2.523}, "bond_angles_degrees": [100.3, 100.8, 103.8, 104.9, 114.4, 133.0], "iao_charge": 1.03, "iao_charge_in_the_clean_stack": 1.28}, {"atom": "Si46", "bonds_angstrom": {"C64": 1.895, "C48": 1.909, "C62": 1.934, "Si21": 2.523}, "bond_angles_degrees": [94.3, 94.3, 102.8, 105.9, 111.3, 146.2], "iao_charge": 0.73, "iao_charge_in_the_clean_stack": 1.07}], "distances_across_the_defect_angstrom": {"O232–C31": 1.38, "C28–C31": 1.53, "C16–C31": 1.57, "O232–C28": 2.44, "O232–C16": 2.52, "C28–C16": 2.72}, "new_bonds_angstrom": {"C16–C31": 1.57, "Si21–Si46": 2.52, "C28–C31": 1.53, "C31–O232": 1.38}, "broken_bonds_angstrom": {"Si21–C31": 3.45, "Si29–C31": 3.57, "C31–Si46": 3.36}, "largest_move_of_a_host_atom_angstrom": {"within 5 Å": 2.31, "beyond": 0.22}, "hirshfeld_spins": {"C31": 0.49, "Si29": 0.32, "Si21": 0.14, "O232": 0.12}, "hyperfine_couplings_MHz": [{"atom": "Si29", "isotope": "Si-29", "isotropic": -173.3, "principal_values": [-225.1, -147.6, -147.3]}, {"atom": "C31", "isotope": "C-13", "isotropic": 71.0, "principal_values": [37.1, 37.9, 137.9]}, {"atom": "Si21", "isotope": "Si-29", "isotropic": -46.9, "principal_values": [-61.8, -40.1, -38.9]}, {"atom": "O232", "isotope": "O-17", "isotropic": -5.4, "principal_values": [-24.0, 3.4, 4.5]}], "localised_orbitals": [{"eV": 1.41, "spin": "up", "filling": 1.0, "share_on_the_near_atoms": 0.77, "largest_shares": {"C31": 0.31, "Si29": 0.1, "O232": 0.08, "C28": 0.05}}, {"eV": 1.5, "spin": "up", "filling": 1.0, "share_on_the_near_atoms": 0.63, "largest_shares": {"Si29": 0.19, "Si21": 0.11, "C31": 0.1, "Si46": 0.09}}, {"eV": 2.86, "spin": "down", "filling": 0.0, "share_on_the_near_atoms": 0.52, "largest_shares": {"Si29": 0.25, "Si21": 0.1, "Si46": 0.09, "C52": 0.04}}, {"eV": 3.57, "spin": "down", "filling": 0.0, "share_on_the_near_atoms": 0.52, "largest_shares": {"C31": 0.19, "Si46": 0.05, "O232": 0.04, "Si21": 0.04}}], "included_correction_for_periodic_images_eV": 0.0, "near_atoms_angstrom": {"C31": [-0.39, 0.15, -0.07], "O232": [-0.07, -0.56, -1.21], "C16": [-0.12, 1.7, -0.08], "C28": [-1.49, -0.49, 0.77], "Si196": [0.13, -2.19, -1.51], "Si4": [1.47, 2.37, -0.91], "Si26": [-1.5, -2.44, 0.9], "Si45": [-1.48, 0.03, 2.61], "Si37": [0.0, 2.47, 1.73], "Si21": [3.02, 0.02, 0.41], "O224": [2.79, -0.66, -1.05], "Si46": [1.7, -0.02, 2.55], "C20": [0.07, -3.09, 0.1], "Si13": [-3.1, 0.12, -0.04], "Si3": [-1.61, 2.59, -0.97], "Si29": [1.59, -2.6, 1.06], "O213": [1.32, 1.97, -2.5], "C62": [0.09, -0.63, 3.44], "C22": [3.02, 1.84, 0.05], "C48": [1.55, 1.88, 2.66], "C24": [3.08, -3.18, 0.1], "C52": [1.58, -3.22, 2.78], "C32": [4.66, -0.64, 0.99], "C64": [3.14, -0.65, 3.6]}}, "change of HSE06's formation energy in a cell of twice the area, eV": -0.01, "higher_forms_without_the_electronic_search": {"r²SCAN": [{"eV_higher": 0.35, "net_spin_moment_mu_B": 0, "new_bonds_angstrom": {"C16–C31": 1.53, "Si21–Si46": 2.46, "C28–C31": 1.49, "C31–O232": 1.33}, "broken_bonds_angstrom": {"Si21–C31": 3.55, "Si29–C31": 3.61, "C31–Si46": 3.42}}, {"eV_higher": 0.48, "net_spin_moment_mu_B": 2, "new_bonds_angstrom": {"C16–C28": 1.55, "C16–C31": 1.56, "C16–O232": 1.4}, "broken_bonds_angstrom": {"Si3–C16": 3.7, "Si4–C16": 3.25, "C16–Si37": 3.28}}, {"eV_higher": 0.6, "net_spin_moment_mu_B": 2, "new_bonds_angstrom": {"C28–O232": 1.54}}, {"eV_higher": 1.16, "net_spin_moment_mu_B": 0, "new_bonds_angstrom": {"C28–O232": 1.54}}]}}, {"charge": "−1", "formation_energy_eV": {"HSE06": 10.28, "HISS": 10.89, "r²SCAN": 9.33}, "in_HSE06": {"net_spin_moment_mu_B": 1, "atoms": [{"atom": "O232", "bonds_angstrom": {"Si196": 1.612, "Si13": 1.641}, "bond_angles_degrees": [130.7], "iao_charge": -0.9, "iao_charge_in_the_clean_stack": -0.89}, {"atom": "C28", "bonds_angstrom": {"Si13": 1.802, "Si45": 1.811, "Si26": 1.825}, "bond_angles_degrees": [111.5, 116.5, 130.2], "iao_charge": -1.07, "iao_charge_in_the_clean_stack": -1.09}, {"atom": "C16", "bonds_angstrom": {"Si4": 1.878, "Si3": 1.886, "Si13": 1.959, "Si37": 1.97}, "bond_angles_degrees": [92.6, 103.9, 109.0, 110.3, 118.6, 121.6], "iao_charge": -1.08, "iao_charge_in_the_clean_stack": -1.08}, {"atom": "C31", "bonds_angstrom": {"Si46": 1.81, "Si21": 1.818, "Si29": 1.831}, "bond_angles_degrees": [114.4, 114.5, 115.3], "iao_charge": -0.91, "iao_charge_in_the_clean_stack": -1.11}, {"atom": "C15", "bonds_angstrom": {"Si34": 1.813, "Si1": 1.825, "Si3": 1.868}, "bond_angles_degrees": [111.3, 116.3, 121.5], "iao_charge": -0.93, "iao_charge_in_the_clean_stack": -1.13}, {"atom": "C27", "bonds_angstrom": {"Si9": 1.81, "Si41": 1.813, "Si25": 1.829}, "bond_angles_degrees": [111.4, 114.6, 116.0], "iao_charge": -0.94, "iao_charge_in_the_clean_stack": -1.1}, {"atom": "Si13", "bonds_angstrom": {"O232": 1.641, "O229": 1.712, "C28": 1.802, "C16": 1.959}, "bond_angles_degrees": [97.3, 108.7, 109.6, 112.2, 112.4, 116.1], "iao_charge": 1.44, "iao_charge_in_the_clean_stack": 1.28}], "distances_across_the_defect_angstrom": {"O232–C28": 2.86, "O232–C16": 2.93, "O232–C31": 3.07, "C28–C16": 3.07, "C28–C31": 3.19, "C16–C31": 3.49}, "new_bonds_angstrom": {"Si13–C16": 1.96, "Si13–O232": 1.64}, "broken_bonds_angstrom": {"Si13–C15": 3.02, "Si13–C27": 4.14}, "largest_move_of_a_host_atom_angstrom": {"within 5 Å": 2.14, "beyond": 0.2}, "hirshfeld_spins": {"C15": 0.53, "C31": -0.48, "C27": 0.45, "C28": 0.11}, "hyperfine_couplings_MHz": [{"atom": "C27", "isotope": "C-13", "isotropic": 116.5, "principal_values": [66.2, 67.6, 215.6]}, {"atom": "C15", "isotope": "C-13", "isotropic": 92.3, "principal_values": [31.5, 32.1, 213.5]}, {"atom": "C31", "isotope": "C-13", "isotropic": -100.5, "principal_values": [-207.9, -47.5, -46.1]}, {"atom": "C28", "isotope": "C-13", "isotropic": 23.8, "principal_values": [10.0, 10.8, 50.5]}], "localised_orbitals": [{"eV": 0.09, "spin": "down", "filling": 1.0, "share_on_the_near_atoms": 0.35, "largest_shares": {"C31": 0.19, "C6": 0.05, "C8": 0.04, "C64": 0.04}}, {"eV": 0.94, "spin": "up", "filling": 1.0, "share_on_the_near_atoms": 0.65, "largest_shares": {"C28": 0.39, "C27": 0.12, "C31": 0.08}}, {"eV": 1.14, "spin": "down", "filling": 1.0, "share_on_the_near_atoms": 0.56, "largest_shares": {"C28": 0.35, "C27": 0.13, "C31": 0.07}}, {"eV": 2.69, "spin": "down", "filling": 0.0, "share_on_the_near_atoms": 0.31, "largest_shares": {"C15": 0.27, "C28": 0.19, "C27": 0.13}}, {"eV": 2.74, "spin": "up", "filling": 0.0, "share_on_the_near_atoms": 0.76, "largest_shares": {"C31": 0.47, "C28": 0.11}}], "included_correction_for_periodic_images_eV": 0.1, "near_atoms_angstrom": {"Si13": [-1.02, 0.18, -0.61], "O232": [0.03, -0.71, -1.5], "C28": [-1.48, -0.64, 0.93], "C16": [-0.2, 1.91, -0.21], "C31": [1.71, -0.71, 1.07], "Si196": [0.2, -2.31, -1.64], "O229": [-2.31, 0.19, -1.74], "Si4": [1.44, 2.42, -0.97], "Si37": [-0.05, 2.48, 1.67], "Si26": [-1.51, -2.46, 0.91], "Si45": [-1.53, 0.0, 2.63], "Si21": [3.07, -0.01, 0.1], "C20": [0.08, -3.09, 0.04], "Si46": [1.53, 0.0, 2.73], "Si29": [1.57, -2.53, 0.98], "Si3": [-1.62, 2.86, -1.03], "O224": [3.09, -0.65, -1.4], "O213": [1.32, 1.99, -2.55], "C15": [-3.06, 2.31, 0.03], "Si34": [-3.07, 2.56, 1.82], "C27": [-4.72, -0.68, 1.04], "Si41": [-4.59, 0.0, 2.71], "Si25": [-4.62, -2.5, 0.95], "Si1": [-4.65, 2.58, -0.83], "Si9": [-6.09, -0.05, 0.03]}}, "change of HSE06's formation energy in a cell of twice the area, eV": -0.02, "higher_forms_without_the_electronic_search": {"HSE06": [{"eV_higher": 0.45, "net_spin_moment_mu_B": 3}], "r²SCAN": [{"eV_higher": 0.45, "net_spin_moment_mu_B": 1, "new_bonds_angstrom": {"C28–O232": 1.53}}, {"eV_higher": 0.49, "net_spin_moment_mu_B": 3}, {"eV_higher": 0.7, "net_spin_moment_mu_B": 1, "new_bonds_angstrom": {"C16–C31": 1.57, "Si21–Si46": 2.39, "C28–C31": 1.53, "C31–O232": 1.4}, "broken_bonds_angstrom": {"Si21–C31": 3.47, "Si29–C31": 3.51, "C31–Si46": 3.28}}]}}, {"charge": "−2", "formation_energy_eV": {"HSE06": 12.55, "HISS": 13.59, "r²SCAN": 11.24}, "in_HSE06": {"net_spin_moment_mu_B": 0, "atoms": [{"atom": "O232", "bonds_angstrom": {"Si196": 1.607, "Si13": 1.649}, "bond_angles_degrees": [131.5], "iao_charge": -0.9, "iao_charge_in_the_clean_stack": -0.89}, {"atom": "C28", "bonds_angstrom": {"Si45": 1.83, "Si13": 1.831, "Si26": 1.835}, "bond_angles_degrees": [112.3, 117.5, 128.8], "iao_charge": -0.93, "iao_charge_in_the_clean_stack": -1.09}, {"atom": "C16", "bonds_angstrom": {"Si4": 1.869, "Si3": 1.894, "Si37": 1.958, "Si13": 1.967}, "bond_angles_degrees": [90.2, 103.6, 108.1, 112.7, 119.1, 122.0], "iao_charge": -1.07, "iao_charge_in_the_clean_stack": -1.08}, {"atom": "C31", "bonds_angstrom": {"Si46": 1.777, "Si21": 1.791, "Si29": 1.802}, "bond_angles_degrees": [112.1, 112.6, 113.9], "iao_charge": -1.14, "iao_charge_in_the_clean_stack": -1.11}, {"atom": "C27", "bonds_angstrom": {"Si9": 1.818, "Si41": 1.819, "Si25": 1.834}, "bond_angles_degrees": [112.4, 115.8, 116.1], "iao_charge": -0.88, "iao_charge_in_the_clean_stack": -1.1}, {"atom": "Si13", "bonds_angstrom": {"O232": 1.649, "O229": 1.716, "C28": 1.831, "C16": 1.967}, "bond_angles_degrees": [94.8, 108.1, 108.9, 109.7, 113.3, 120.7], "iao_charge": 1.45, "iao_charge_in_the_clean_stack": 1.28}, {"atom": "C15", "bonds_angstrom": {"Si34": 1.774, "Si1": 1.789, "Si3": 1.812}, "bond_angles_degrees": [109.6, 113.8, 119.0], "iao_charge": -1.25, "iao_charge_in_the_clean_stack": -1.13}], "distances_across_the_defect_angstrom": {"O232–C28": 2.85, "O232–C16": 2.93, "O232–C31": 3.03, "C28–C16": 3.09, "C28–C31": 3.11, "C16–C31": 3.43}, "new_bonds_angstrom": {"Si13–C16": 1.97, "Si13–O232": 1.65}, "broken_bonds_angstrom": {"Si13–C15": 2.9, "Si13–C27": 4.15}, "largest_move_of_a_host_atom_angstrom": {"within 5 Å": 2.11, "beyond": 0.19}, "hirshfeld_spins": {"C27": -0.52, "C28": 0.42, "C31": 0.14}, "localised_orbitals": [{"eV": 0.55, "spin": "up", "filling": 1.0, "share_on_the_near_atoms": 0.47, "largest_shares": {"C28": 0.23, "C31": 0.05, "C16": 0.05, "C6": 0.04}}, {"eV": 1.5, "spin": "up", "filling": 1.0, "share_on_the_near_atoms": 0.52, "largest_shares": {"C31": 0.33, "C15": 0.15}}, {"eV": 1.62, "spin": "down", "filling": 1.0, "share_on_the_near_atoms": 0.54, "largest_shares": {"C31": 0.22, "C15": 0.13, "C28": 0.12, "C27": 0.05}}, {"eV": 1.89, "spin": "up", "filling": 1.0, "share_on_the_near_atoms": 0.35, "largest_shares": {"C15": 0.34, "C31": 0.12, "C28": 0.1}}, {"eV": 3.42, "spin": "down", "filling": 0.0, "share_on_the_near_atoms": 0.77, "largest_shares": {"C28": 0.43, "C31": 0.16}}], "included_correction_for_periodic_images_eV": 0.44, "near_atoms_angstrom": {"Si13": [-1.06, 0.2, -0.63], "O232": [0.0, -0.71, -1.51], "C28": [-1.47, -0.66, 0.93], "C16": [-0.2, 1.92, -0.21], "C31": [1.64, -0.69, 1.05], "Si196": [0.2, -2.3, -1.63], "O229": [-2.31, 0.11, -1.8], "Si4": [1.44, 2.41, -0.95], "Si37": [-0.05, 2.47, 1.66], "Si21": [3.03, -0.02, 0.13], "Si45": [-1.52, 0.01, 2.63], "Si26": [-1.5, -2.5, 0.91], "Si46": [1.54, -0.02, 2.69], "Si29": [1.56, -2.49, 0.99], "C20": [0.08, -3.11, 0.04], "Si3": [-1.67, 2.84, -0.98], "O224": [3.11, -0.65, -1.38], "O213": [1.33, 1.98, -2.54], "C15": [-3.04, 2.22, 0.02], "Si34": [-3.06, 2.55, 1.76], "C27": [-4.75, -0.69, 1.05], "Si1": [-4.59, 2.57, -0.8], "Si41": [-4.59, 0.02, 2.72], "Si25": [-4.62, -2.52, 0.95], "Si9": [-6.11, -0.04, 0.03]}}, "change of HSE06's formation energy in a cell of twice the area, eV": -0.08, "higher_forms_without_the_electronic_search": {"HSE06": [{"eV_higher": 0.01, "net_spin_moment_mu_B": 2, "new_bonds_angstrom": {"Si13–C16": 1.95, "Si13–O232": 1.64}, "broken_bonds_angstrom": {"Si13–C15": 3.04, "Si13–C27": 4.1}}], "r²SCAN": [{"eV_higher": 0.4, "net_spin_moment_mu_B": 2}, {"eV_higher": 0.67, "net_spin_moment_mu_B": 0, "new_bonds_angstrom": {"Si4–C31": 2.25, "Si4–O232": 1.67}, "broken_bonds_angstrom": {"Si4–C6": 4.02, "Si4–C22": 2.83}}, {"eV_higher": 0.96, "net_spin_moment_mu_B": 0}]}}, {"charge": "−3", "formation_energy_eV": {"HSE06": 15.4, "HISS": 16.91, "r²SCAN": 13.74}, "in_HSE06": {"net_spin_moment_mu_B": 1, "atoms": [{"atom": "O232", "bonds_angstrom": {"Si196": 1.605, "Si13": 1.654}, "bond_angles_degrees": [131.3], "iao_charge": -0.9, "iao_charge_in_the_clean_stack": -0.89}, {"atom": "C28", "bonds_angstrom": {"Si45": 1.82, "Si13": 1.822, "Si26": 1.829}, "bond_angles_degrees": [112.3, 117.6, 128.5], "iao_charge": -0.96, "iao_charge_in_the_clean_stack": -1.09}, {"atom": "C16", "bonds_angstrom": {"Si4": 1.867, "Si3": 1.895, "Si37": 1.955, "Si13": 1.976}, "bond_angles_degrees": [90.1, 103.5, 108.1, 112.8, 118.5, 122.8], "iao_charge": -1.07, "iao_charge_in_the_clean_stack": -1.08}, {"atom": "C31", "bonds_angstrom": {"Si46": 1.766, "Si21": 1.784, "Si29": 1.792}, "bond_angles_degrees": [112.2, 112.5, 113.8], "iao_charge": -1.19, "iao_charge_in_the_clean_stack": -1.11}, {"atom": "Si13", "bonds_angstrom": {"O232": 1.654, "O229": 1.719, "C28": 1.822, "C16": 1.976}, "bond_angles_degrees": [94.0, 107.1, 109.7, 110.0, 113.9, 120.5], "iao_charge": 1.45, "iao_charge_in_the_clean_stack": 1.28}, {"atom": "C15", "bonds_angstrom": {"Si34": 1.773, "Si1": 1.787, "Si3": 1.798}, "bond_angles_degrees": [110.8, 113.2, 120.0], "iao_charge": -1.26, "iao_charge_in_the_clean_stack": -1.13}, {"atom": "C27", "bonds_angstrom": {"Si41": 1.773, "Si9": 1.778, "Si25": 1.791}, "bond_angles_degrees": [110.3, 113.4, 114.1], "iao_charge": -1.17, "iao_charge_in_the_clean_stack": -1.1}], "distances_across_the_defect_angstrom": {"O232–C28": 2.85, "O232–C16": 2.93, "O232–C31": 3.03, "C28–C16": 3.11, "C28–C31": 3.15, "C16–C31": 3.43}, "new_bonds_angstrom": {"Si13–C16": 1.98, "Si13–O232": 1.65}, "broken_bonds_angstrom": {"Si13–C15": 2.89, "Si13–C27": 4.04}, "largest_move_of_a_host_atom_angstrom": {"within 5 Å": 2.09, "beyond": 0.19}, "hirshfeld_spins": {"C28": 0.44, "C27": 0.12, "C31": 0.12}, "hyperfine_couplings_MHz": [{"atom": "C28", "isotope": "C-13", "isotropic": 58.1, "principal_values": [6.2, 6.4, 161.5]}, {"atom": "C31", "isotope": "C-13", "isotropic": 53.7, "principal_values": [40.1, 40.2, 80.7]}, {"atom": "C27", "isotope": "C-13", "isotropic": 50.8, "principal_values": [37.0, 37.1, 78.4]}, {"atom": "Si13", "isotope": "Si-29", "isotropic": 30.7, "principal_values": [26.8, 32.0, 33.3]}], "localised_orbitals": [{"eV": 1.79, "spin": "down", "filling": 1.0, "share_on_the_near_atoms": 0.36, "largest_shares": {"C27": 0.15, "C15": 0.14, "C28": 0.11, "C31": 0.1}}, {"eV": 1.87, "spin": "up", "filling": 1.0, "share_on_the_near_atoms": 0.45, "largest_shares": {"C31": 0.26, "C27": 0.17, "C15": 0.07, "C28": 0.06}}, {"eV": 2.3, "spin": "down", "filling": 1.0, "share_on_the_near_atoms": 0.5, "largest_shares": {"C31": 0.28, "C15": 0.2}}, {"eV": 2.64, "spin": "up", "filling": 1.0, "share_on_the_near_atoms": 0.4, "largest_shares": {"C27": 0.29, "C31": 0.19, "C28": 0.12, "C32": 0.06}}, {"eV": 4.14, "spin": "down", "filling": 0.0, "share_on_the_near_atoms": 0.68, "largest_shares": {"C28": 0.4, "C27": 0.11, "C31": 0.11}}], "included_correction_for_periodic_images_eV": 0.95, "near_atoms_angstrom": {"Si13": [-1.08, 0.2, -0.62], "O232": [-0.01, -0.7, -1.5], "C28": [-1.5, -0.67, 0.93], "C16": [-0.2, 1.92, -0.21], "C31": [1.64, -0.68, 1.05], "Si196": [0.2, -2.29, -1.62], "O229": [-2.31, 0.11, -1.82], "Si4": [1.44, 2.41, -0.94], "Si37": [-0.05, 2.46, 1.66], "Si45": [-1.54, 0.0, 2.62], "Si21": [3.04, -0.03, 0.14], "Si26": [-1.51, -2.5, 0.9], "Si46": [1.54, -0.02, 2.68], "Si29": [1.57, -2.47, 0.99], "C20": [0.08, -3.1, 0.05], "Si3": [-1.66, 2.85, -0.98], "O224": [3.1, -0.64, -1.38], "O213": [1.33, 1.98, -2.54], "C15": [-3.03, 2.24, 0.01], "Si34": [-3.07, 2.54, 1.75], "C27": [-4.67, -0.68, 1.02], "Si41": [-4.59, -0.01, 2.66], "Si25": [-4.62, -2.47, 0.95], "Si1": [-4.59, 2.56, -0.8], "Si9": [-6.05, -0.07, 0.07]}}, "change of HSE06's formation energy in a cell of twice the area, eV": -0.27, "higher_forms_without_the_electronic_search": {"r²SCAN": [{"eV_higher": 0.67, "net_spin_moment_mu_B": 1}, {"eV_higher": 0.81, "net_spin_moment_mu_B": 1, "new_bonds_angstrom": {"Si4–C31": 2.28, "Si4–O232": 1.67}, "broken_bonds_angstrom": {"Si4–C6": 4.09, "Si4–C22": 2.88}}]}}, {"charge": "−4", "formation_energy_eV": {"HSE06": 19.28, "HISS": 21.23, "r²SCAN": 17.24}, "in_HSE06": {"net_spin_moment_mu_B": 0, "atoms": [{"atom": "O232", "bonds_angstrom": {"Si196": 1.602, "Si13": 1.666}, "bond_angles_degrees": [129.4], "iao_charge": -0.91, "iao_charge_in_the_clean_stack": -0.89}, {"atom": "C28", "bonds_angstrom": {"Si45": 1.761, "Si13": 1.767, "Si26": 1.777}, "bond_angles_degrees": [112.8, 117.0, 128.7], "iao_charge": -1.23, "iao_charge_in_the_clean_stack": -1.09}, {"atom": "C16", "bonds_angstrom": {"Si4": 1.862, "Si3": 1.89, "Si37": 1.947, "Si13": 1.996}, "bond_angles_degrees": [91.1, 103.4, 108.2, 112.8, 117.1, 123.3], "iao_charge": -1.07, "iao_charge_in_the_clean_stack": -1.08}, {"atom": "C31", "bonds_angstrom": {"Si46": 1.751, "Si21": 1.757, "Si29": 1.773}, "bond_angles_degrees": [113.7, 114.0, 114.5], "iao_charge": -1.25, "iao_charge_in_the_clean_stack": -1.11}, {"atom": "Si13", "bonds_angstrom": {"O232": 1.666, "O229": 1.747, "C28": 1.767, "C16": 1.996}, "bond_angles_degrees": [92.3, 105.8, 110.9, 112.4, 115.7, 117.8], "iao_charge": 1.44, "iao_charge_in_the_clean_stack": 1.28}, {"atom": "C15", "bonds_angstrom": {"Si34": 1.77, "Si1": 1.779, "Si3": 1.795}, "bond_angles_degrees": [111.6, 113.9, 119.9], "iao_charge": -1.26, "iao_charge_in_the_clean_stack": -1.13}, {"atom": "C27", "bonds_angstrom": {"Si9": 1.754, "Si41": 1.756, "Si25": 1.774}, "bond_angles_degrees": [111.3, 114.6, 114.7], "iao_charge": -1.23, "iao_charge_in_the_clean_stack": -1.1}], "distances_across_the_defect_angstrom": {"O232–C28": 2.85, "O232–C16": 2.93, "O232–C31": 3.08, "C28–C16": 3.1, "C28–C31": 3.19, "C16–C31": 3.47}, "new_bonds_angstrom": {"Si13–C16": 2.0, "Si13–O232": 1.67}, "broken_bonds_angstrom": {"Si13–C15": 2.92, "Si13–C27": 4.05}, "largest_move_of_a_host_atom_angstrom": {"within 5 Å": 2.07, "beyond": 0.19}, "localised_orbitals": [{"eV": 2.17, "spin": "both", "filling": 1.0, "share_on_the_near_atoms": 0.45, "largest_shares": {"C28": 0.17, "C27": 0.13, "C31": 0.1, "C15": 0.08}}, {"eV": 2.73, "spin": "both", "filling": 1.0, "share_on_the_near_atoms": 0.47, "largest_shares": {"C31": 0.25, "C15": 0.19, "C28": 0.06, "C27": 0.05}}, {"eV": 3.8, "spin": "both", "filling": 1.0, "share_on_the_near_atoms": 0.59, "largest_shares": {"C28": 0.3, "C27": 0.17, "C31": 0.15}}], "included_correction_for_periodic_images_eV": 1.66, "near_atoms_angstrom": {"Si13": [-1.09, 0.16, -0.57], "O232": [-0.01, -0.71, -1.5], "C28": [-1.49, -0.67, 0.94], "C16": [-0.21, 1.91, -0.2], "C31": [1.7, -0.7, 1.06], "Si196": [0.2, -2.29, -1.61], "O229": [-2.31, 0.1, -1.81], "Si4": [1.44, 2.4, -0.93], "Si37": [-0.06, 2.46, 1.66], "Si45": [-1.53, -0.02, 2.57], "Si26": [-1.52, -2.45, 0.9], "Si21": [3.05, -0.04, 0.15], "Si46": [1.54, -0.03, 2.67], "Si29": [1.57, -2.46, 0.98], "C20": [0.08, -3.11, 0.05], "Si3": [-1.66, 2.84, -0.98], "O224": [3.11, -0.64, -1.38], "O213": [1.34, 1.98, -2.54], "C15": [-3.04, 2.26, 0.0], "Si34": [-3.07, 2.54, 1.75], "C27": [-4.71, -0.68, 1.03], "Si41": [-4.59, -0.02, 2.65], "Si25": [-4.61, -2.45, 0.94], "Si1": [-4.6, 2.57, -0.8], "Si9": [-6.05, -0.07, 0.08]}}, "change of HSE06's formation energy in a cell of twice the area, eV": -0.44, "higher_forms_without_the_electronic_search": {"r²SCAN": [{"eV_higher": 0.58, "net_spin_moment_mu_B": 0}, {"eV_higher": 1.18, "net_spin_moment_mu_B": 0, "new_bonds_angstrom": {"Si4–O232": 1.68}, "broken_bonds_angstrom": {"Si4–C6": 4.04, "Si4–C22": 2.83}}]}}], "to_add_to_HSE06's_formation_energies_eV": {"with Si from 4H-SiC that is in equilibrium with the element C": -0.55}, "agreement_of_the_functionals": {"formation_energies_of_one_sign": "7 of 7"}, "run_times": ["r²SCAN relaxation in our DFT code, 39 runs (264 to 265 atoms): 40 to 661 s each on 16 vCPUs (AMD EPYC, AMD EPYC 9755, Intel Xeon, Intel Xeon 6975P-C).", "search of the defect's forms with the learned potential PET-MAD, 2 runs (264 atoms): 459 to 513 s each on 16 vCPUs (AMD EPYC, Intel Xeon).", "r²SCAN single point with a search for lower states in our DFT code, 10 runs (264 to 265 atoms): 95 to 1,076 s each on 16 vCPUs (AMD EPYC, AMD EPYC 9755, Intel Xeon).", "r²SCAN rough single points on the proposed forms in our DFT code, 6 runs (264 atoms): 83 to 145 s each on 16 vCPUs (AMD EPYC, AMD EPYC 9755, Intel Xeon).", "relaxations with a learned potential, and not DFT, 14 runs (264 atoms): 7 to 19 s each on one shared H100.", "HSE06 relaxation in our DFT code, 11 runs (264 to 265 atoms): 244 to 1,459 s each on 16 vCPUs (AMD EPYC, Intel Xeon, Intel Xeon 6975P-C).", "HSE06 single point with a search for lower states in our DFT code (265 atoms): 29 s on one H200.", "HSE06 single point with a search for lower states in our DFT code, 17 runs (264 atoms): 441 to 4,324 s each on 32 vCPUs (AMD EPYC, Intel Xeon).", "HISS single point with a search for lower states in our DFT code, 7 runs (264 atoms): 421 to 3,054 s each on 32 vCPUs (AMD EPYC, Intel Xeon).", "HISS single point with a search for lower states in our DFT code (265 atoms): 60 s on one H100.", "TASK single point with a search for lower states in our DFT code, 8 runs (264 to 265 atoms): 78 to 713 s each on 16 vCPUs (AMD EPYC, Intel Xeon).", "HSE06 relaxation in our DFT code, 5 runs (529 to 530 atoms): 26 to 55 s each on one H100.", "HSE06 relaxation in our DFT code, 3 runs (529 atoms): 619 to 1,171 s each on 32 vCPUs (AMD EPYC, Intel Xeon)."]}